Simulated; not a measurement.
{"defect": "a dangling bond on Si, backed by three O", "passivant": "Al in place of the Si", "place": "3.1 Å into the amorphous SiO₂ from interface 1, Si(001) under SiO₂", "stack": "SiO₂ on Si(001)", "series": ["one dangling bond's passivants (at H139, a dangling bond on Si, backed by three O) in a stack of SiO₂ on Si(001), by the passivant", "Al in place of the Si on the dangling bonds in a stack of SiO₂ on Si(001)"], "model": "The clean cell has 258 atoms and is 12.2 × 12.2 Å in the plane. It repeats 18 Å of Si and 12 Å of amorphous SiO₂, with no vacuum. In the plane the Si has r²SCAN's lattice constant (a = 5.444 Å). The film is one small, fully bonded network of about 2.3 g/cm³, which stands in for the glass. The channel's atoms with one, two and three bonds to O number 2, 6 and 2 at interface 1, and 4, 5 and 2 at interface 2. The cell is one of 48 networks that were annealed by switching bonds under a model of springs, with six H atoms on chosen sorts of site. The learned potential PET-MAD relaxed the lowest, and r²SCAN chose among eight for a low energy, a clean gap, a small field in the channel and a usual density. The cell was aged until 47 anneals and pushes with PET-MAD proposed nothing that r²SCAN put 0.01 eV lower. r²SCAN then relaxed its atoms and its period. A real interface has many local structures, and this is only one.", "method": "Plane-wave PAW DFT in our DFT code, with waves that fade out about a cutoff of 510 eV and end at 561, the one k-point (¼, ¼, ¼) and 0.01 eV of Gaussian smearing. The meta-GGA r²SCAN and the screened hybrid HSE06 each relaxed all the atoms, at a fixed lattice. The learned potential PET-MAD, which knows no charge, relaxed 12 starts of the bare defect and 14 with the passivant, and proposed their forms. Rough neutral single points, and then the relaxed states' orbitals, suggested which charges could be stable with the Fermi level between about -1.6 and 2.7 eV on HSE06's scale below. No charge past ±4 was tried, nor past ±2 in a cell that differs from the clean one only by an O atom or an added H. r²SCAN relaxed the likeliest forms, and any that were built by rule, with the charge +1, 0 or −1 when bare and 0 with the passivant. HSE06 relaxed the lowest of them, and further starts. Each charge's lowest state was then solved again with a free spin and a search for lower electronic states. A charge counts only if it stays at the defect, and its periodic images are removed by this study's own solution of Komsa and Pasquarello's model for layered dielectrics. The single points are only of the charges that HSE06 holds. So small a cell can't show a shallow level. A layer's band edges are calculated apart, in the same functional on a k-mesh, and lined up by the potential at its inner atoms. They are the bulk material's, and lack a thin layer's confinement, though a monolayer's are those of the lone sheet. A crystal's have r²SCAN's shift from spin–orbit coupling, which nothing else has, and a glass's lie in the tails of its bands. No energy has vibrations or temperature.", "known_errors": "Against 10 measured activation energies of H₂'s reaction with dangling bonds and of the H's loss, with zero-point terms, HSE06 was 0.35 eV off on average (16% of their size). That missed our marks, but beat predicting no change between like cases. The others' mean misses were: HISS 0.36 eV (17%), r²SCAN 0.39 eV (18%). At the Si and Ge of a channel, its barriers counted from H₂ in the gas were on average 0.33 eV too low (21%), and its energies to free an H atom 0.48 eV too high (18%). Some of the measured barriers count from H₂ dissolved in the oxide, which could move that first error by 0.1 eV (6%) either way. Those are all in Si, SiGe, SiC or SiO₂, and no other material's, passivant's or step's energy was checked. r²SCAN's anharmonic X–H stretches were on average 2.6% from 12 measured ones, some of them on free surfaces. That failed our check, as it did no better between like cases than predicting no change. Against 10 measured levels of dangling bonds at Si and SiC under SiO₂, HSE06 was 0.58 eV off on average (28% of the gap). That failed our check, as it did no better between like cases than predicting no change. On Si its +1/0 levels were on average 0.31 eV too low (28%), and its 0/−1 levels 0.13 eV too high (12%). On SiC those of a C adatom over a second-layer C, which may not be the measured centre, were 2.01 eV too high (62%). Against 46 measured levels of main-group defects in bulk crystals, placed in the middle of such stacks' channels, HSE06 gave a value for 43, and was 0.13 eV off on average (7% of the gap). That missed our marks, but beat predicting no change between like cases. Against 24 measured levels of transition metals placed likewise, HSE06 was 0.18 eV off on average (13% of the gap). That passed our check. Against 9 measured levels in insulators, which are less surely assigned, HSE06 gave a value for 7, and was 0.54 eV off on average (8% of the insulator's calculated gap), mostly too low. That missed our marks, but beat predicting no change between like cases. Against 36 measured valence offsets at insulators, HSE06 was 0.73 eV off on average (36% of their size), mostly too low. That missed our marks, but beat predicting no change between like cases. HSE06's isotropic hyperfine couplings were a median of 22% from 9 measured ones. That missed our marks, but beat predicting no change between like cases. This stack's HSE06 barrier for holes from Si into amorphous SiO₂, as a mean over its interfaces, is 0.74 eV (17%) under the median of 4 laboratories' measurements. This stack's HSE06 barrier for electrons from the valence edge of Si into amorphous SiO₂, as a mean over its interfaces, is 0.49 eV (12%) under the median of 2 laboratories' measurements. A 4×4 k-mesh moved r²SCAN's formation energies of seven defects by up to 0.03 eV (about 1%) in a stack on Si that is 12 Å wide, and a Si vacancy's by 0.18 eV (about 5%) in one of 11 Å. The search for forms had one round unless the method says two, and it can miss a lower one, above all in a glass. After one round, a harder search put some charge over 0.1 eV lower in r²SCAN in 18 of 70 random defects, by 0.55 eV on average (19% of those formation energies) and up to 1.3. After two, a third round did so in 8 of 50 others, by 0.47 eV on average (23% of those formation energies) and up to 1.0. A state with fewer than two unpaired electrons had our DFT code's light search for lower electronic states, and its standard one lowered none of 180 such states. In 139 defects, VASP's r²SCAN levels on the same structures differed by 0.02 eV on average (0.8% of the first layer's HSE06 gap). In 73 cases drawn at random, a wider search from another seed found a passivated form over 0.1 eV lower in r²SCAN for 21, by up to 3.44 eV (74% of its binding energy). In 69 cases, VASP's r²SCAN binding energy on the same structures differed by 0.03 eV on average (0.5%).", "notes": ["Bare: The defect may have further levels in its own layer's wider gap, since a charge whose orbital lies in the bands of Si can't be kept on it here.", "Bare: At a level outside the gap of Si, one of the two charges would in time give its carrier to those bands. It stays at the defect here, since this thin cell's gap is wider or its own atoms hold it.", "With the passivant: No other charge was run, as no form had an orbital at the defect that could take one in that range. This cell can't show a shallow level.", "With the passivant: The defect may have further levels in its own layer's wider gap, since a charge whose orbital lies in the bands of Si can't be kept on it here."], "conventions": "Edges, levels and orbitals count from each functional's own valence edge of Si, where that layer comes nearest to the bare defect. A built-in field makes that edge vary with depth, which moves any energy that changes the charge. A binding energy is what it takes to remove the passivant, and a reaction energy is negative where passivation gives energy off. A solid element has its r²SCAN structure, a dense k-mesh, and no spin unless it's Cr, Mn, Fe, Co or Ni. A hybrid's energy for a metal is a doubtful zero, as the program often warned there of an unstable state, and its search lowered Co and Ni by 0.1 to 0.3 eV an atom. An energy at an edge or at mid-gap has the Fermi level there in Si, and each defect in its lowest held charge. Atoms keep their numbers in the clean stack, added ones follow those, and z runs across the layers. Each near atom is at its periodic image nearest the defect, so a bond may cross the cell's edge. An IAO charge is an atom's charge in our DFT code's intrinsic atomic orbitals.", "band_edges_eV": {"HSE06": {"Si": {"valence": 0.0, "conduction": 1.13}, "amorphous SiO₂": {"valence": -3.65, "conduction": 3.82}}, "HISS": {"Si": {"valence": 0.0, "conduction": 1.41}, "amorphous SiO₂": {"valence": -4.15, "conduction": 4.39}}, "TASK": {"Si": {"valence": 0.0, "conduction": 1.0}, "amorphous SiO₂": {"valence": -3.45, "conduction": 5.05}}, "r²SCAN": {"Si": {"valence": 0.0, "conduction": 0.76}, "amorphous SiO₂": {"valence": -3.07, "conduction": 3.3}}, "G₀W₀ from HSE06, in the bulk crystal, on HSE06's scale, with no like correction to the defect's levels": {"known_error": "G₀W₀'s edges aren't shown to be better than the hybrids'. It has no vertex terms or vibrations, its gap of Si is 1.41 eV, or 26% over the 1.12 measured at room temperature, and a start from r²SCAN made seven crystals' gaps 6 to 15% narrower.", "Si": {"valence": -0.55, "conduction": 0.86}}}, "reaction_energy_at_mid-gap_eV": {"exchanging atoms with fcc Al and Si": {"HSE06": -1.7, "HISS": -1.78, "r²SCAN": -1.66}}, "effect on the gap of Si": {"bare, it has a deep level in the gap; with the passivant, it is neutral across the gap": ["HSE06", "HISS"], "bare, it is neutral across the gap; with the passivant, it is neutral across the gap": ["r²SCAN"]}, "lowest_held_charges_as_the_Fermi_level_rises_through_that_gap": {"bare": {"HSE06": ["+1", "0"], "HISS": ["+1", "0"], "TASK": ["0"], "r²SCAN": ["0"]}, "passivated": {"HSE06": ["0"], "HISS": ["0"], "r²SCAN": ["0"]}}, "charge_transition_levels_eV": {"bare": {"+1/0": {"HSE06": 0.26, "HISS": 0.43, "TASK": -0.47, "r²SCAN": -0.15}, "0/−1": {"HSE06": 1.52, "HISS": 1.89, "TASK": 1.5, "r²SCAN": 1.3}}, "passivated": "No deep level was found."}, "agreement_of_the_functionals": {"all_give_the_reaction_with_the_elements_one_sign": true, "all_give_one_effect_on_the_gap": false}, "bare_at_mid-gap_in_HSE06": [{"charge": "0", "net_spin_moment_mu_B": 1, "atoms": [{"atom": "Si138", "bonds_angstrom": {"O241": 1.62, "O177": 1.626, "O176": 1.65}, "bond_angles_degrees": [107.8, 108.0, 110.8], "iao_charge": 1.4, "iao_charge_in_the_clean_stack": 1.56}], "largest_move_of_a_host_atom_angstrom": {"within 5 Å": 0.02, "beyond": 0.01}, "hirshfeld_spins": {"Si138": 0.72}, "hyperfine_couplings_MHz": [{"atom": "Si138", "isotope": "Si-29", "isotropic": -1276.7, "principal_values": [-1395.9, -1217.4, -1216.9]}, {"atom": "O241", "isotope": "O-17", "isotropic": -103.3, "principal_values": [-119.1, -96.1, -94.8]}, {"atom": "O177", "isotope": "O-17", "isotropic": -98.4, "principal_values": [-112.1, -92.1, -91.0]}, {"atom": "O176", "isotope": "O-17", "isotropic": -78.4, "principal_values": [-100.7, -67.8, -66.8]}], "localised_orbitals": [{"eV": -0.97, "spin": "up", "filling": 1.0, "share_on_the_near_atoms": 0.77, "largest_shares": {"Si138": 0.51, "O176": 0.08}}], "included_correction_for_periodic_images_eV": 0.0}], "passivated_in_HSE06": [{"charge": "0", "net_spin_moment_mu_B": 0, "atoms": [{"atom": "Al259", "bonds_angstrom": {"O241": 1.672, "O177": 1.683, "O176": 1.688}, "bond_angles_degrees": [116.3, 117.7, 125.1], "iao_charge": 1.5}], "new_bonds_angstrom": {"O176–Al259": 1.69, "O177–Al259": 1.68, "O241–Al259": 1.67}, "largest_move_of_a_host_atom_angstrom": {"within 5 Å": 0.21, "beyond": 0.09}, "included_correction_for_periodic_images_eV": 0.0, "near_atoms_angstrom": {"Al259": [0.0, 0.0, 0.0], "O241": [0.36, -1.54, 0.54], "O177": [-0.57, 1.08, 1.15], "O176": [0.43, 0.62, -1.51], "Si157": [0.44, 1.86, 2.12], "O208": [1.94, 1.75, 1.45], "Si148": [0.76, 2.13, -2.01], "Si167": [1.42, -2.29, 1.48], "O232": [1.78, 2.84, -0.97], "O253": [2.88, -1.66, 1.17], "O207": [-0.64, 3.0, -1.95], "H141": [-1.4, -3.46, -0.01], "O258": [0.41, 1.2, 3.6], "Si145": [2.68, 2.72, 0.36], "O192": [1.18, -2.07, 3.07], "O140": [-2.16, -3.33, 0.56], "O220": [0.06, 3.42, 2.1]}}], "run_times": ["r²SCAN relaxation in our DFT code, 9 runs (257 to 258 atoms): 66 to 279 s each on 16 vCPUs (AMD EPYC, Intel Xeon).", "search of the defect's forms with the learned potential PET-MAD, 2 runs (257 atoms): 223 to 230 s each on 16 vCPUs (Intel Xeon).", "r²SCAN single point with a search for lower states in our DFT code, 5 runs (257 to 258 atoms): 104 to 257 s each on 16 vCPUs (AMD EPYC, Intel Xeon).", "r²SCAN rough single points on the proposed forms in our DFT code, 4 runs (257 atoms): 17 to 77 s each on 16 vCPUs (AMD EPYC, Intel Xeon).", "HSE06 relaxation in our DFT code (258 atoms): 20 s on one H100.", "HSE06 single point with a search for lower states in our DFT code, 4 runs (257 to 258 atoms): 34 to 40 s each on one H200.", "HSE06 relaxation in our DFT code, 3 runs (257 atoms): 20 to 23 s each on one H200.", "HISS single point with a search for lower states in our DFT code, 4 runs (257 to 258 atoms): 52 to 60 s each on one H200.", "TASK single point with a search for lower states in our DFT code, 2 runs (257 atoms): 14 to 22 s each on one H200.", "TASK single point with a search for lower states in our DFT code, 2 runs (257 to 258 atoms): 103 to 149 s each on 16 vCPUs (AMD EPYC).", "HSE06 relaxation in our DFT code (257 atoms): 223 s on 16 vCPUs (AMD EPYC).", "HSE06 single point with a search for lower states in our DFT code (257 atoms): 728 s on 32 vCPUs (Intel Xeon).", "HISS single point with a search for lower states in our DFT code (257 atoms): 1,629 s on 32 vCPUs (Intel Xeon)."]}